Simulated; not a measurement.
{"formula": "Sr2Ti3O8", "space_group": "C2/m", "property": "core-level shift in X-ray photoemission", "of": {"line": "O 1s", "reference": "IrO₂, in space group 136"}, "method": {"name": "r²SCAN without spin–orbit coupling, with a core electron taken out of one atom in a supercell of 78 atoms, and the valence electrons relaxed (ΔSCF). Our own script subtracts the reference crystal's result", "program": "VASP 6.6.1, with our DFT code and pydefect 0.10.1 for a charged supercell's images", "known_error": "In our tests on 16 lines of oxides with a gap, 11 shifts were 0.4 to 1.5 eV above the measured ones, by 1.1 on average, and the others, which were Ti's and those of the narrow-gap Bi₂O₂Se, were up to 0.8 below them."}, "notes": ["The hole leaves the supercell charged. The screening part includes a correction of +0.47 eV for its periodic images, with the electrons' permittivity of 3.6 to 4.8 that our DFT code gives in r²SCAN.", "Counted from the valence band's top, as the known error's measurements of such crystals are too, a shift tells as much of that top as of the atom's charge. Counted from the Fermi level, as most spectra are, the line would lie higher by up to that top's real distance from the conduction band. The top is r²SCAN's, whose error differs between kinds of state, so a small shift between two crystals with unlike tops may be the functional's.", "The sites of O are numbered as the structure lists them, and a value without a site is the mean over its atoms.", "A positive shift is a higher binding energy than the reference's. The initial-state part is from the level's depth in the ground state, and the screening part is positive where the hole is screened less well than in the reference. Satellites, vibrations and surfaces are left out.", "The level's depth is from the crystal's own cell, and the screening part from two runs of the supercell with the same settings, with the hole and without. There the hole's atom is a species of its own, and the others may have softer PAW files.", "The reference was calculated at its measured structure.", "The remaining notes are on the crystal's structure and ground state.", "In a wide-gap oxide of Ti, V, Nb, Ta, Mo or W, the gap in r²SCAN is typically 0 to 15% below the measured edge of absorption, by our tests."], "values": {"binding_energy_from_the_valence_band_top_eV": 527.55, "binding_energy_shift_eV": -2.45, "initial_state_part_eV": -3.74, "screening_part_eV": 1.29, "binding_energy_from_the_valence_band_top_by_site_eV": {"O1": 527.61, "O2": 527.78, "O3": 527.41}, "binding_energy_shift_by_site_eV": {"O1": -2.39, "O2": -2.22, "O3": -2.59}, "initial_state_part_by_site_eV": {"O1": -3.65, "O2": -3.46, "O3": -3.92}, "screening_part_by_site_eV": {"O1": 1.26, "O2": 1.24, "O3": 1.33}, "counted_from": "the valence band's top", "reference_counted_from": "the Fermi level"}, "structure": {"cell": {"a": 11.724, "b": 6.137, "c": 5.12, "beta": 110.07}, "sites": [["Sr", "4i", 0.2758, 0, 0.832], ["Ti", "2a", 0, 0, 0], ["Ti", "4h", 0, 0.2652, 0.5], ["O", "4i", 0.0947, 0, 0.3994], ["O", "4i", 0.3988, 0, 0.5316], ["O", "8j", 0.0961, 0.2176, 0.8861]], "relaxed_in": "r²SCAN", "starting_structure": "a calculated one, made by putting other elements into a structure from the Materials Project or the Crystallography Open Database and relaxing it with the learned potential PET-OMat"}, "ground_state": {"method": "r²SCAN", "program": "our DFT code", "energy_above_hull_meV_per_atom": 46, "magnetic_order": "none"}, "run_times": {"this_property": ["Our DFT code, r²SCAN DFPT permittivity and Born charges with their ground state (13 atoms, 60 k-points, further k-points of its own for the field's response): 15 s on 16 vCPUs (AMD EPYC).", "pydefect, image-charge correction: 2 s on 4 vCPUs (AMD EPYC).", "Its runs, timed or not, include those on its reference."]}}